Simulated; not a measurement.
{"series": "Mg in place of Al at the grain boundaries of NiAl (CsCl type)", "what_changes": "the boundary", "about": "These values are gathered from the members' own records, and the series may have further members that aren't given here. A pair of members is compared in the methods that have both. The methods disagree on it if two put it in opposite orders, each by more than any stated margin, and it's otherwise too close to tell if one is within that margin. Signs are counted likewise. A percentage is null where the mean size is within the margin. Agreement between methods doesn't show that they're right.", "quantities": [{"quantity": "segregation energy, in eV: the guest's lowest form at the boundary less its lowest in the bulk, so negative where it's bound", "methods_and_checks": ["r²SCAN relaxations, from a learned potential's search, with the other methods as single points on those structures, scaled to their own lattices. They're at 0 K, with one guest in a small periodic cell. A guest is kept to its named sort of site, in the bulk too, though it may prefer another. In our tests on 6 cases in conducting compounds, twice the area moved the lowest segregation energy by 0.03 eV on average (3% of the mean size, and at most 0.05 eV), and the change in the work of separation by 0.02 eV on average (2% of the mean size, and at most 0.03 eV). Harder searches on other potentials found a form over 0.05 eV lower, in the bulk or at the boundary, in 1 of 20 random cases, and on the faces in 1 of 20. The wider cells were of NiAl, RuAl and TiN, the searches were in those, ZrN and TaN, and neither had a silicide or an antisite. Too few measurements could be compared to pass or fail our segregation energies in conducting compounds. Against the only one, a loosely measured free energy in NiAl, r²SCAN bound the guest too strongly, by 438% of the measured size."], "members": [{"member": "Σ3 (112)[1-10] symmetric tilt boundary", "r²SCAN": -0.11, "PBEsol": -0.1, "RPBE": -0.08}, {"member": "Σ3 (111)[1-10] symmetric tilt boundary", "r²SCAN": -0.33, "PBEsol": -0.31, "RPBE": -0.31}, {"member": "Σ5 (310)[001] symmetric tilt boundary", "r²SCAN": -0.38, "PBEsol": -0.36, "RPBE": -0.37}], "agreement": {"margin": 0.05, "all methods": {"on_each_member's_sign": {"agree": 3, "disagree": 0}, "on_each_pair's_order": {"agree": 2, "disagree": 0, "too_close_to_tell": 1}}, "PBEsol against r²SCAN": {"on_each_member's_sign": {"agree": 3, "disagree": 0}, "on_each_pair's_order": {"agree": 2, "disagree": 0, "too_close_to_tell": 1}, "mean_difference": 0.0167, "mean_absolute_difference_as_percent_of_the_mean_size": 6.1, "mean_absolute_difference_in_changes_between_members_as_percent_of_their_mean_size": 3.7}, "RPBE against r²SCAN": {"on_each_member's_sign": {"agree": 3, "disagree": 0}, "on_each_pair's_order": {"agree": 2, "disagree": 0, "too_close_to_tell": 1}, "mean_difference": 0.02, "mean_absolute_difference_as_percent_of_the_mean_size": 7.3, "mean_absolute_difference_in_changes_between_members_as_percent_of_their_mean_size": 7.4}}}, {"quantity": "change in the ideal work of separation, in eV for each guest, when the boundary is parted into two free faces, with the guest in its lowest form on or just under either face", "methods_and_checks": ["r²SCAN relaxations, from a learned potential's search, with the other methods as single points on those structures, scaled to their own lattices. They're at 0 K, with one guest in a small periodic cell. A guest is kept to its named sort of site, in the bulk too, though it may prefer another. In our tests on 6 cases in conducting compounds, twice the area moved the lowest segregation energy by 0.03 eV on average (3% of the mean size, and at most 0.05 eV), and the change in the work of separation by 0.02 eV on average (2% of the mean size, and at most 0.03 eV). Harder searches on other potentials found a form over 0.05 eV lower, in the bulk or at the boundary, in 1 of 20 random cases, and on the faces in 1 of 20. The wider cells were of NiAl, RuAl and TiN, the searches were in those, ZrN and TaN, and neither had a silicide or an antisite. Too few measurements could be compared to pass or fail our changes to cohesion in conducting compounds. r²SCAN had the right sign for 0 of 2 guests that mechanical tests find to strengthen NiAl's boundaries, or for 2 of 2 with the guest left where the cut finds it. No other compound was checked."], "members": [{"member": "Σ3 (112)[1-10] symmetric tilt boundary", "r²SCAN": -0.7, "PBEsol": -0.71, "RPBE": -0.61}, {"member": "Σ3 (111)[1-10] symmetric tilt boundary", "note": "So its faces are metastable, and the value of a guest that disturbs them is unsure by up to about 0.7 eV.", "r²SCAN": -0.82, "PBEsol": -0.8, "RPBE": -0.66}, {"member": "Σ5 (310)[001] symmetric tilt boundary", "note": "In r²SCAN, on the faces, the cell without the guest is magnetic, which may be an artefact.", "r²SCAN": -0.64, "PBEsol": -0.65, "RPBE": -0.54}], "agreement": {"margin": 0.05, "all methods": {"on_each_member's_sign": {"agree": 3, "disagree": 0}, "on_each_pair's_order": {"agree": 2, "disagree": 0, "too_close_to_tell": 1}}, "PBEsol against r²SCAN": {"on_each_member's_sign": {"agree": 3, "disagree": 0}, "on_each_pair's_order": {"agree": 3, "disagree": 0}, "mean_difference": 0.0, "mean_absolute_difference_as_percent_of_the_mean_size": 1.9, "mean_absolute_difference_in_changes_between_members_as_percent_of_their_mean_size": 16.7}, "RPBE against r²SCAN": {"on_each_member's_sign": {"agree": 3, "disagree": 0}, "on_each_pair's_order": {"agree": 2, "disagree": 0, "too_close_to_tell": 1}, "mean_difference": 0.117, "mean_absolute_difference_as_percent_of_the_mean_size": 16.2, "mean_absolute_difference_in_changes_between_members_as_percent_of_their_mean_size": 38.9}}}]}